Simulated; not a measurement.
{"formula": "Ge", "space_group": "I4/mmm", "property": "relaxed structure and formation energy", "method": {"name": "r²SCAN", "program": "dft", "known_error": "On elements in our tests, it missed measured volumes by 1.5% on average. Its competing phases and elements may have used any of our builds. Put on one zero, their energies agreed within 0.13 meV per atom in nine of ten, but about one magnetic run in fifty ended in another state."}, "notes": ["A learned potential took the relaxation's first steps, and DFT finished it. No distortion of lower symmetry was looked for, except any that an order of spins or orbitals brings, so the crystal may be unstable against one.", "The hull is built from a list of measured and predicted phases of these elements, in the same method. Most of those were relaxed by a learned potential and then loosely by DFT, which in a few left the potential's cell as it was.", "The formation energy is relative to diamond Ge."], "caution": "Some of these results are doubtful; see the notes after them.", "structure": {"cell": {"a": 6.947, "c": 4.01}, "sites": [["Ge", "8h", 0.1787, 0.1787, 0]], "relaxed_in": "r²SCAN", "before_relaxation": {"source": "a calculated one from the Alexandria database", "space_group": "I4/mmm", "cell": {"a": 7.042, "c": 4.069}, "sites": [["Ge", "8h", 0.1786, 0.1786, 0]]}}, "values": {"formation_energy_eV_per_atom": 0.102, "energy_above_hull_meV_per_atom": 102, "cohesive_energy_eV_per_atom": 3.78, "band_gap_eV": 0.0, "states_at_fermi_level_per_eV_per_atom": 0.014, "unenhanced_sommerfeld_coefficient_mJ_per_K2_per_mol_of_atoms": 0.03, "density_g_per_cm3": 4.98, "volume_Å3_per_atom": 24.2, "magnetic_order": "none", "dimensions_of_bonding": 3, "is_polar": false, "nearest_neighbours_Å": {"Ge–Ge": 2.45}, "neighbours": {"Ge": "4 Ge (2 at 2.45 and 2 at 2.48 Å) [tetrahedron, angles 90 to 114°]"}}, "measured": ["Measured on Ge (diamond structure, Fd-3m): cohesive energy 372 kJ/mol.", "Measured on Ge (Fd-3m): cohesive energy 3.88 eV per atom (sublimation energy).", "Measured on Ge (phase not stated): cohesive energy 375 kJ/mol (standard atomisation enthalpy at 298 K).", "Measured on Ge (α, Fd-3m): density 5.32 g/cm³.", "Measured on Ge (cubic, Fd-3m): density 5.323 g/cm³ (298 K).", "Measured on Ge (fcc, Fd-3m): density 5.32 g/cm³ (293 K).", "Measured on Ge (Fd-3m): volume 22.64 Å³/atom (298 K, diffraction).", "Measured on Ge (Fd-3m): volume 22.63 Å³/atom (298 K, diffraction)."], "notes_on_the_results": {"notes": ["The states at the Fermi level are averaged over about 0.1 eV. The mesh of k-points doesn't resolve so few, so they and the Sommerfeld coefficient are only rough.", "Another structure of this formula, a measured one (COD 9011999) in space group Fd-3m, lies 100 meV per atom below the crystal. That structure has a formation energy of 0.001 eV per atom and 22.8 Å³ per atom, and is listed with 2 atoms in its primitive cell. On its own mesh of k-points, that structure's gap is 0.4 eV in r²SCAN (a full calculation, which looks between those k-points, may find it up to 1 eV narrower, or closed).", "No moments survive from a start with parallel spins.", "It has no gap, as the valence and conduction bands overlap, by at least 0.07 eV.", "Its bands, in r²SCAN, touch or overlap only slightly, and that functional can close a real gap."]}, "run_times": {"relaxation_and_ground_state": ["The learned potential PET-MAD, first guess at the structure, which DFT may not use (4 atoms): 17 s on 4 vCPUs (AMD EPYC).", "r²SCAN single point (4 atoms, 96 k-points, spin-polarised): 7 s on 4 vCPUs (Intel Xeon).", "r²SCAN relaxation, 2 runs (4 atoms): 8 s (180 k-points, 4 steps) and 12 s (384 k-points, 3 steps) on 4 vCPUs (Intel Xeon).", "r²SCAN relaxation (4 atoms, 2,592 k-points, 5 steps): 14 s on 16 vCPUs (Intel Xeon).", "r²SCAN single point with band energies, 2 runs (4 atoms, 500 k-points): 7 s (bands at 7 k-points) and 12 s (bands at 196 k-points) on 4 vCPUs (Intel Xeon).", "r²SCAN single point with band energies (4 atoms, 500 k-points, bands at 727 k-points): 12 s on 16 vCPUs (Intel Xeon).", "Together these used 11 vCPU-minutes."]}}